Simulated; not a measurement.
{"formula": "PbZrS3", "space_group": "Pnma", "property": "lattice thermal conductivity", "of": {"temperature_K": 600}, "method": {"name": "the phonons' Boltzmann equation with three-phonon, four-phonon and isotope scattering, and wave-like tunnelling between branches, on forces from r²SCAN", "program": "The DFT code, phono3py 4.13 and FourPhonon 1.3, with our own scripts for the force constants", "known_error": "In our tests near 300 K, some in PBEsol, crystals that were too anharmonic for this method or had imaginary modes came out at 0.3 to 4 times the measured value."}, "notes": ["Wavevectors q are in the reciprocal axes of the conventional cell.", "The vibrations are calculated without spin–orbit coupling, which can shift them with such heavy atoms."], "caution": "Some of these results are doubtful; see the notes after them.", "structure": {"cell": {"a": 9.239, "b": 3.801, "c": 14.027}, "sites": [["Pb", "4c", 0.026, 0.25, 0.1734], ["Zr", "4c", 0.1659, 0.25, 0.5482], ["S", "4c", 0.0084, 0.25, 0.3952], ["S", "4c", 0.1708, 0.25, 0.9897], ["S", "4c", 0.2717, 0.25, 0.714]], "relaxed_in": "r²SCAN", "starting_structure": "a measured one from the Crystallography Open Database"}, "values": {"conductivity_W_per_m_K": null}, "ground_state": {"method": "r²SCAN", "program": "dft", "energy_above_hull_meV_per_atom": 0, "magnetic_order": "none"}, "notes_on_the_results": {"notes": ["The conductivity isn't settled, since at 600 K the calculated widths of its phonons are on average 10.7% of their frequencies, and we trust this perturbation theory only up to 8%. Without four-phonon scattering, whose calculated rates are unsure once they are so high, the mean width would be 7.0%. The fitted force constants give no imaginary phonon.", "The solution itself came to 0.69 W/(m K), as a mean over directions. That and the figures below may be far off, and count as no values. In our tests, crystals that were too anharmonic mostly came out at 0.4 to 0.9 times their measured conductivities, but CuI at 4 times. The force constants were fitted to the forces in 70 randomly displaced supercells, with Born charges found by perturbation theory with r²SCAN.", "By direction, the solution came to 0.41 W/(m K) along a, 1.30 along b and 0.35 along c.", "The heat capacity is 1.65 MJ/(m³ K). In displacements as large as classical thermal motion's, the cubic forces are 26% of the harmonic ones. The strongest bonds set that figure, which says little of a loosely held atom. Over all the modes, most of which carry little heat, the phonons' widths are on average 10.7% of their frequencies, and would be 7.0% without four-phonon scattering. Four-phonon collisions make 25% of the scattering of those that carry the heat.", "Half of the heat is carried by phonons below 48 cm⁻¹, and nine tenths below 146, in a spectrum that reaches 336. Half is carried by free paths of over 4.2 nm, in modes that hold 2.0% of the heat capacity. Half is carried by phonons that are faster than 1.6 km/s, and half by those that live longer than 2.3 ps. These medians follow whichever modes still carry the heat, so more scattering can raise them. Those figures are of the mean over directions. In the worst one, half of the heat is carried by modes that hold 0.13% of the heat capacity, and the carriers' velocities have a median component that way of 0.95 km/s, and their lifetimes a median of 10 ps. In the best, those are 2.2%, 1.6 km/s and 1.5 ps.", "By frequency, in steps of 25 cm⁻¹ from zero, the shares of the heat are 36, 16, 9, 12, 11, 7, 1, 2 and 2%, with 4% above 225. By branch, counted from the lowest at each wavevector, the first 6 carry 16, 14, 7, 3, 3 and 2%, and the other 54 together 55%.", "These are the 8 modes with the largest shares of the heat on this mesh of 315 wavevectors, each with its number of equivalent wavevectors, its frequency, speed and lifetime, and their joint share: branch 1 at q = (0, 1/15, 0), ×2, 10 cm⁻¹, 1.6 km/s, 65 ps, 3.2%; branch 3 at q = (1/7, 0, 0), ×2, 13 cm⁻¹, 2.4 km/s, 35 ps, 3.0%; branch 2 at q = (1/7, 1/15, 0), ×4, 14 cm⁻¹, 1.7 km/s, 26 ps, 2.4%; branch 1 at q = (0, 0, 1/3), ×2, 12 cm⁻¹, 1.4 km/s, 38 ps, 2.2%; branch 3 at q = (0, 1/15, 0), ×2, 25 cm⁻¹, 3.8 km/s, 7.9 ps, 2.1%; branch 2 at q = (1/7, 0, 1/3), ×4, 16 cm⁻¹, 1.6 km/s, 17 ps, 2.0%; branch 1 at q = (1/7, 1/15, 1/3), ×8, 17 cm⁻¹, 1.4 km/s, 14 ps, 1.9%; branch 1 at q = (1/7, 1/15, 0), ×4, 12 cm⁻¹, 1.4 km/s, 27 ps, 1.8%. The modes nearest Γ also stand for the longer waves that the mesh misses, so their shares, and those of the lowest frequencies, depend on the mesh. The four-phonon rates are sampled at random, so the lifetime and share of a mode that is scattered mostly that way can be far off.", "It would be 36% higher without four-phonon scattering, the same with one isotope of each element, and the same by relaxation times, which treat every collision as resisting the flow. Tunnelling between modes gives 32% of it, or 0.22 W/(m K), which is left out of the shares of the heat above. Our own correction for the longest sound waves, which phono3py's mesh samples poorly, gives 7% of the conductivity. In grains of 100 nm, whose walls scatter every phonon, it is 0.63 W/(m K), or 91% as much. That includes 0.22 W/(m K) of tunnelling, which was calculated again with the walls' scattering added to the modes' widths. Of the heat in those grains, tunnelling aside, half is carried below 56 cm⁻¹ and nine tenths below 148, and the lowest three branches carry 30%. With tunnelling, the conductivity within such a grain is 0.35 W/(m K) along a, 1.22 along b and 0.31 along c. Tunnelling isn't calculated again for the mean values without four-phonon scattering and with one isotope of each element, but is held at 0.22 W/(m K).", "By the fitted force constants, the lowest optical mode at Γ is 25 cm⁻¹, moving the atoms mostly along b, with 62% of its kinetic energy on Pb, 19% on S and 19% on Zr; and the lowest mode of the waves that double the cell, at q = (0, 0, 1/2), is 17 cm⁻¹, moving the atoms mostly along b, with 56% of its kinetic energy on Pb, 22% on S and 22% on Zr. Under 40 cm⁻¹ the fit can be off by tens of cm⁻¹, and can hide a weak instability. A mode can be low because its atoms are heavy, so these shares needn't show which atom is held most loosely.", "At 600 K its phonons are strongly damped. Heat then also shifts their frequencies, which is left out, and can change the value by a third or more.", "A separate calculation of its harmonic spectrum, by frozen waves, found no imaginary mode at its own wavevectors.", "The remaining notes are on the crystal's structure and ground state.", "Spin–orbit coupling narrows the gap in r²SCAN little, if at all. In our tests on such compounds of Pb, Bi or Po, that gap was typically 20 to 30% narrower than HSE06's, which may itself be too wide."]}, "run_times": {"this_property": ["Drawing of randomly displaced supercells: 1 s on 4 vCPUs (AMD EPYC).", "r²SCAN single point, 74 runs: from 11 s (60 atoms, 5 k-points) to 57 s (100 atoms, 12 k-points) on 16 vCPUs (AMD EPYC), summing to 28 min.", "r²SCAN DFPT permittivity and Born charges with their ground state (20 atoms, 36 k-points, further k-points of its own for the field's response): 50 s on 16 vCPUs (AMD EPYC).", "phono3py and FourPhonon, phonon Boltzmann transport with three-phonon scattering and randomly sampled four-phonon processes, after a fit of force constants to given forces (20 atoms, 315 three-phonon q-points): 2.7 min on 16 vCPUs (AMD EPYC).", "Together these used 8.3 vCPU-hours."]}}